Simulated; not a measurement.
{"formula": "AgTaMoO6", "space_group": "P-31c", "property": "spin–orbit splittings at the band edges", "method": {"name": "r²SCAN with spin–orbit coupling", "program": "dft", "known_error": "In our tests on 11 semiconductors with no atom heavier than tellurium, r²SCAN's split-off energies were typically 5% under the measured ones (in Carrier and Wei, arXiv:cond-mat/0403409), while its gaps are usually too narrow, and its spin splittings have had only one test against measurement (Sakano et al., arXiv:1205.3005)."}, "notes": ["The bands, and so the gap, were made self-consistent with spin–orbit coupling, with no atom moved.", "The crystal has an inversion, which with time reversal keeps every level twofold, so no band's spins are split.", "Coordinates of k are in the reciprocal axes of the conventional cell.", "The remaining notes are on the crystal's structure and ground state.", "r²SCAN puts Cu's and Ag's filled d levels too high, so such a compound's gap is typically 0.8 to 1.5 eV too narrow, and can close."], "structure": {"cell": {"a": 5.22, "c": 9.904}, "sites": [["Ag", "2b", 0, 0, 0], ["Ta", "2c", "1/3", "2/3", 0.25], ["Mo", "2d", "2/3", "1/3", 0.25], ["O", "12i", 0.0088, 0.3844, 0.6415]], "relaxed_in": "r²SCAN", "starting_structure": "a calculated one from the Alexandria database"}, "values": {"r²SCAN_gap_without_the_coupling_eV": 1.17, "r²SCAN_gap_with_the_coupling_eV": 1.15, "valence_top_at": "M", "conduction_bottom_at": "near k = (0.33, 0.33, 0.46)", "valence_spin_splitting_meV": 0, "valence_spin_splitting_coefficient_α_eV_Å": 0, "conduction_spin_splitting_meV": 0, "conduction_spin_splitting_coefficient_α_eV_Å": 0}, "ground_state": {"method": "r²SCAN", "program": "dft", "energy_above_hull_meV_per_atom": 95, "magnetic_order": "none"}, "notes_on_the_results": {"notes": ["Without the coupling, neither edge is a threefold level that lies clear of the other bands, so no split-off energy is given."]}, "run_times": {"this_property": ["r²SCAN+SOC single point with band energies (18 atoms, 48 k-points, with a search for the band edges over many further k-points): 17 s on 16 vCPUs (AMD EPYC)."]}}